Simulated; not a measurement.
{"formula": "Y3InS", "space_group": "Pnma", "property": "electric field gradients and quadrupole couplings", "method": {"name": "r²SCAN+rVV10", "program": "dft", "known_error": "In our tests on 74 crystals, none a known magnet or with a U, 83 quadrupole couplings lay typically 10% from the measured ones, but small ones can be far off, and in four salts with nearly degenerate d orbitals Fe's Mössbauer splittings were mostly 1.6 to 3 times too large."}, "notes": ["The gradients are for atoms at rest. Vzz is the tensor's principal value of largest size. A coupling is the size of eQVzz/h, for the isotope's tabulated quadrupole moment Q (Stone, IAEA, INDC(NDS)-0833, 2021). A site's number counts its element's sites in the structure's order.", "Spin–orbit coupling is left out, which can move the gradients at and beside In. In our tests it moved some heavy elements' by next to nothing, and Bi's in Bi₂Se₃ by over half.", "The gradients are those of the magnetic state, whose order, uneven filling of the orbitals or slight distortion can give a site a gradient or an asymmetry that the structure's symmetry forbids. Where it makes a site's atoms differ, the largest is given. An NQR line leaves out the hyperfine field of that order, which would split it."], "caution": "Some of these results are doubtful; see the notes after them.", "structure": {"cell": {"a": 9.012, "b": 3.913, "c": 14.72}, "sites": [["Y", "4c", 0.0298, 0.25, 0.1118], ["Y", "4c", 0.1641, 0.25, 0.5089], ["Y", "4c", 0.2936, 0.25, 0.7843], ["In", "4c", 0.4299, 0.25, 0.172], ["S", "4c", 0.1576, 0.25, 0.9454]], "relaxed_in": "r²SCAN+rVV10", "starting_structure": "a calculated one from the Alexandria database"}, "values": {"sites": {"Y1": {"Vzz_1e21_V_per_m2": -2.51, "asymmetry": 0.35}, "Y2": {"Vzz_1e21_V_per_m2": 1.73, "asymmetry": 0.47}, "Y3": {"Vzz_1e21_V_per_m2": -2.7, "asymmetry": 0.83}, "In": {"Vzz_1e21_V_per_m2": 13.9, "asymmetry": 0.41, "Vzz_axis": "along b", "isotope": "115In", "quadrupole_coupling_size_MHz": 259, "highest_NQR_line_MHz": 42.5}, "S": {"Vzz_1e21_V_per_m2": 0.81, "asymmetry": 0.35, "isotope": "33S", "quadrupole_coupling_size_MHz": 1.37, "highest_NQR_line_MHz": 0.697}}}, "ground_state": {"method": "r²SCAN+rVV10", "program": "dft", "energy_above_hull_meV_per_atom": 12, "magnetic_order": "ferromagnetic", "kind_of_order_is_decided_in_this_method": false}, "notes_on_the_results": {"notes": ["By Löwdin's projections, In's p orbital along the axis of Vzz holds 0.75 electrons, and the two across it 1.00 each on average. These counts move charge from anions to cations, so they compare only between sites with like neighbours, and to about 0.03 electron. In our tests such counts followed large changes of a gradient, but not always those of about 10%.", "At Y1, Y2, Y3 and S, a coarser mesh of k-points may change the gradient by up to a quarter, or by 0.04 × 10²¹ V/m² where it is small.", "Where the asymmetry is near 1, Vzz's sign and axis say little.", "The remaining notes are on the crystal's structure and ground state.", "The crystal lies 12 meV per atom above another structure of this formula, one built by analogy with a form of Zr₃InS, in space group Cmcm.", "The magnetic order is undecided, since a rougher run with opposed spins, which are slight within the atomic spheres, ended near or below parallel spins and wasn't followed up. DFT often gives a metal weak moments that the real one lacks, so this one's may not be real."]}, "run_times": {"this_property": ["r²SCAN+rVV10 single point with electric field gradients, 2 runs (20 atoms, spin-polarised): 2.6 min (168 k-points) and 3.8 min (360 k-points) on 16 vCPUs (Intel Xeon).", "r²SCAN+rVV10 single point (20 atoms, 168 k-points, spin-polarised): 2.8 min on 16 vCPUs (Intel Xeon).", "Together these used 2.4 vCPU-hours."]}}